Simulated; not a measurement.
{"formula": "Na3NiCr3S8", "space_group": "R-3m", "property": "effective masses", "method": {"name": "r²SCAN without spin–orbit coupling or phonons, as the bare bands' conductivity masses, averaged over each edge's carriers at 300 K", "program": "The DFT code and BoltzTraP2 26.3.1", "known_error": "We have no test on magnets, whose masses depend strongly on the functional."}, "notes": ["A carrier's mass is the harmonic mean over directions.", "The distance to the next band is the least at one k-point, among the states within 0.1 eV of the edge.", "The masses are averaged over magnetic domains.", "The moments are held in their order, which a real crystal may have lost at 300 K. Another order, even of nearly the same energy, can halve or double a heavy mass.", "The remaining notes are on the crystal's structure and ground state.", "r²SCAN can choose the wrong magnetic order, or give one to a crystal that really has none."], "caution": "Some of these results are doubtful; see the notes after them.", "values": {"electron_mass_mₑ": 0.7, "electron_masses_by_direction_mₑ": {"in the ab plane": 0.57, "along c": 1.2}, "electron_density_of_states_mass_mₑ": 0.83, "effective_density_of_conduction_states_at_300_K_per_cm3": 1.9e+19, "distance_to_the_next_conduction_band_of_its_spin_eV": 0.0, "hole_mass_mₑ": 2.9, "hole_masses_by_direction_mₑ": {"in the ab plane": 2.0, "along c": 31}, "hole_density_of_states_mass_mₑ": 4.8, "effective_density_of_valence_states_at_300_K_per_cm3": 2.6e+20, "distance_to_the_next_valence_band_of_its_spin_eV": 0.0}, "structure": {"cell": {"a": 6.988, "c": 19.709}, "sites": [["Na", "9d", 0.5, 0, 0.5], ["Ni", "3a", 0, 0, 0], ["Cr", "9e", 0.5, 0, 0], ["S", "6c", 0, 0, 0.2659], ["S", "18h", 0.1608, 0.8392, 0.0636]], "relaxed_in": "r²SCAN", "starting_structure": "a calculated one from the Alexandria database"}, "ground_state": {"method": "r²SCAN", "program": "dft", "energy_above_hull_meV_per_atom": 40, "magnetic_order": "antiferromagnetic"}, "notes_on_the_results": {"notes": ["HSE06 puts a band edge in another valley, so the masses may differ from these.", "The gap of these bands, 0.41 eV, is well under HSE06's, 0.89, but HSE06 can overstate the gaps of such compounds, so either may be the nearer.", "The real crystal may be a metal, without these band edges.", "The magnetic cell is twice as large as the crystal's primitive cell. That folds the bands, so the next band can be the same one, brought from another wavevector.", "The remaining notes are on the crystal's structure and ground state.", "In its magnetic order, a distortion strains the crystal by up to 0.2% and shifts atoms by up to 0.02 Å, which is averaged out in the structure that is given.", "Without a U, the gap in r²SCAN of a compound with moments on an open d shell can be several times too narrow."]}, "run_times": {"this_property": ["r²SCAN single point with band energies, 6 runs (30 atoms, 100 k-points, spin-polarised): from 98 s (bands at 33 k-points) to 10 min (bands at 320 k-points) on 16 vCPUs, summing to 33 min.", "BoltzTraP2, band interpolation and Boltzmann transport (30 atoms, 14 bands, 743 irreducible k-points): 18 s on 4 vCPUs (Intel Xeon).", "Together these used 8.9 vCPU-hours."]}}